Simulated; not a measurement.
{"formula": "TaIrCuGa", "space_group": "F-43m", "property": "band gap", "method": {"name": "HSE06, without phonons or spin–orbit coupling, but for the values that name the coupling", "program": "dft", "known_error": "In our tests on nine compounds of Pd, Pt or Ir without moments, none an oxide, fluoride or chloride, HSE06 missed the measured gap by 0.3 eV on average, either way."}, "notes": ["In our tests on eight semiconductors of Ru or Ir, HSE06's gaps were 0.3 eV wider than measured on average, and r²SCAN's were the nearer in six.", "HSE06's band edges were sought on its k-mesh, at points where the ground state's bands lie at or near their edges, and where its own levels pointed to a narrower gap. So a place that symmetry doesn't fix is usually taken from those bands, and is only rough.", "The change that spin–orbit coupling makes to the gap is from HSE06 made self-consistent with it.", "Coordinates of k are in the reciprocal axes of the conventional cell."], "values": {"band_gap_eV": 0.96, "gap_type": "indirect", "valence_top_at": "L", "conduction_bottom_at": "X", "least_direct_gap_eV": 1.76, "least_direct_gap_at": "near k = (0.67, 0.67, 0)", "band_gap_with_spin_orbit_eV": 0.96, "least_direct_gap_with_spin_orbit_eV": 1.55}, "structure": {"cell": {"a": 6.154}, "sites": [["Ta", "4a", 0, 0, 0], ["Ir", "4c", 0.25, 0.25, 0.25], ["Cu", "4d", 0.75, 0.75, 0.75], ["Ga", "4b", 0.5, 0.5, 0.5]], "relaxed_in": "r²SCAN", "starting_structure": "a calculated one from the Open Quantum Materials Database"}, "ground_state": {"method": "r²SCAN", "program": "dft", "energy_above_hull_meV_per_atom": 78, "band_gap_eV": 0.55, "band_gap_with_spin_orbit_eV": 0.53, "magnetic_order": "none"}, "run_times": {"this_property": ["HSE06 single point with band energies, 2 runs (4 atoms, bands at 1 k-point): 6 s (4×4×4 k-mesh) and 10 s (6×6×6 k-mesh) on 16 vCPUs (AMD EPYC).", "HSE06+SOC single point with band energies (4 atoms, 4×4×4 k-mesh, bands at 1 k-point): 24 s on 16 vCPUs (AMD EPYC).", "Together these used 11 vCPU-minutes."]}}